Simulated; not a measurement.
{"formula": "In3Te", "space_group": "Imm2", "property": "relaxed structure and formation energy", "method": {"name": "r²SCAN+rVV10", "program": "dft"}, "notes": ["The values with spin–orbit coupling rest on a further run, with no atom moved. All the others leave it out.", "The hull is built from a list of measured and predicted phases of these elements, in the same method. Most of those were relaxed by a learned potential and then loosely by DFT, which in a few left the potential's cell as it was.", "The states at the Fermi level are averaged over about 0.1 eV.", "A label such as In1 counts that element's sites, in the structure's order.", "The formation energy is relative to fcc In and trigonal Te.", "Our list of phases has no other structure of this formula, so none was compared."], "values": {"formation_energy_eV_per_atom": -0.147, "energy_above_hull_meV_per_atom": 73, "cohesive_energy_eV_per_atom": 2.76, "band_gap_eV": 0.0, "states_at_fermi_level_per_eV_per_atom": 0.31, "unenhanced_sommerfeld_coefficient_mJ_per_K2_per_mol_of_atoms": 0.73, "density_g_per_cm3": 6.79, "volume_Å3_per_atom": 28.85, "magnetic_order": "none", "formation_energy_with_spin_orbit_eV_per_atom": -0.145, "band_gap_with_spin_orbit_eV": 0.0, "states_at_fermi_level_with_spin_orbit_per_eV_per_atom": 0.31, "dimensions_of_bonding": 3, "is_polar": true, "nearest_neighbours_Å": {"In–Te": 3.04}, "neighbours": {"In1": "4 Te (2 at 3.04 and 2 at 3.34 Å) and 2 In at 3.10 Å", "In2": "1 Te at 3.06 Å and 5 In (1 at 3.10 and 4 at 3.19 Å)", "Te": "6 In (2 at 3.04, 2 at 3.06 and 2 at 3.34 Å)"}, "lowest_mixture_of_other_formulas": [{"formula": "In4Te3", "space_group": "Pnnm", "share_of_atoms": 0.583, "formation_energy_eV_per_atom": -0.377, "structure_is_from": "the Materials Project"}, {"formula": "In", "share_of_atoms": 0.417}], "energy_above_that_mixture_meV_per_atom": 73}, "structure": {"cell": {"a": 4.287, "b": 11.426, "c": 4.712}, "sites": [["In", "2a", 0, 0, 0], ["In", "4d", 0, 0.2481, 0.2646], ["Te", "2b", 0, 0.5, 0.0423]], "relaxed_in": "r²SCAN+rVV10", "before_relaxation": {"source": "a calculated one from the Alexandria database", "space_group": "Imm2", "cell": {"a": 4.361, "b": 11.302, "c": 4.867}, "sites": [["In", "2a", 0, 0, 0], ["In", "4d", 0, 0.2435, 0.3414], ["Te", "2b", 0, 0.5, 0.0497]]}}, "notes_on_the_results": {"notes": ["DFT reaches this structure both by itself and after a learned potential has taken the relaxation's first steps. No distortion of lower symmetry was looked for, except any that an order of spins or orbitals brings, so the crystal may be unstable against one.", "Through its 4 Te, In1 shares edges with 4 In, and corners with 12 In (In–Te–In 76 to 175°). Through its 1 Te, In2 shares corners with 5 In (In–Te–In 76 to 140°).", "No moments survive from a start with parallel spins."], "on_the_method": {"known_error": "On compounds with a large volume per atom in our tests, it missed measured formation enthalpies by 0.06 eV per atom and volumes by 1.7% on average. Its competing phases and elements may have used any of our builds. Put on one zero, their energies agreed within 0.13 meV per atom in nine of ten, but about one magnetic run in fifty ended in another state."}}, "run_times": {"relaxation_and_ground_state": ["The learned potential PET-MAD, first guess at the structure, which DFT may not use (4 atoms): 13 s on 4 vCPUs (AMD EPYC).", "r²SCAN+rVV10 single point, 4 runs (4 atoms): from 7 s (72 k-points, spin-polarised) to 12 s (256 k-points, spin-polarised, light settings) on 4 vCPUs (AMD EPYC), summing to 35 s.", "r²SCAN+rVV10 relaxation, 4 runs (4 atoms): from 7 s (120 k-points, 2 steps) to 22 s (320 k-points, 8 steps) on 4 vCPUs (AMD EPYC), summing to 64 s.", "r²SCAN+rVV10 relaxation (4 atoms, 1,920 k-points, 8 steps): 31 s on 16 vCPUs (AMD EPYC).", "r²SCAN+rVV10 single point with band energies (4 atoms, 432 k-points, bands at 306 k-points): 9 s on 16 vCPUs (AMD EPYC).", "r²SCAN+rVV10 single point with density of states (4 atoms, 1,176 k-points): 13 s on 16 vCPUs (AMD EPYC).", "r²SCAN+rVV10+SOC single point with density of states (4 atoms, 1,176 k-points): 23 s on 16 vCPUs (AMD EPYC).", "Together these used 28 vCPU-minutes."]}}